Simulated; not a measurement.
{"formula": "KAgPS3", "space_group": "C2/m", "property": "effective masses", "method": {"name": "r²SCAN+rVV10 without spin–orbit coupling or phonons, as the bare bands' conductivity masses, averaged over each edge's carriers at 300 K", "program": "The DFT code and BoltzTraP2 26.3.1", "known_error": "In our tests against HSE06 with spin–orbit coupling, r²SCAN's mean masses were 8% off for the electrons of 12 semiconductors and 13% off for the holes of nine, which were mostly too light."}, "notes": ["A carrier's mass is the harmonic mean over directions.", "The distance to the next band is the least at one k-point, among the states within 0.1 eV of the edge.", "Coordinates of k are in the reciprocal axes of the conventional cell.", "The remaining notes are on the crystal's structure and ground state.", "r²SCAN+rVV10 puts Cu's and Ag's filled d levels too high, so such a compound's gap is typically 0.6 to 1.1 eV too narrow, and can close."], "structure": {"cell": {"a": 11.655, "b": 6.833, "c": 7.952, "beta": 116.8}, "sites": [["K", "4i", 0.1961, 0, 0.7233], ["Ag", "4g", 0, 0.2292, 0], ["P", "4i", 0.4772, 0, 0.3456], ["S", "4i", 0.2878, 0, 0.1826], ["S", "8j", 0.07, 0.2514, 0.3288]], "relaxed_in": "r²SCAN+rVV10", "starting_structure": "a calculated one, made by putting other elements into a structure from the Materials Project or the Crystallography Open Database and relaxing it with the learned potential PET-OMat"}, "values": {"electron_mass_mₑ": 0.39, "electron_masses_by_direction_mₑ": {"along b": 0.24, "at 5° from c": 0.32, "at 5° from the normal to the bc plane": 3.1}, "electron_density_of_states_mass_mₑ": 1.0, "effective_density_of_conduction_states_at_300_K_per_cm3": 2.6e+19, "conduction_bottom_at": "near k = (0.48, 0, −0.57)", "distance_to_the_next_conduction_band_eV": 0.93, "hole_mass_mₑ": 0.82, "hole_masses_by_direction_mₑ": {"along b": 0.47, "at 14° from [101]": 0.83, "at 10° from [10−1]": 3.1}, "hole_density_of_states_mass_mₑ": 0.93, "effective_density_of_valence_states_at_300_K_per_cm3": 2.3e+19, "valence_top_at": "zone-boundary point k = (1, 0, −0.5)", "distance_to_the_next_valence_band_eV": 0.45}, "ground_state": {"method": "r²SCAN+rVV10", "program": "dft", "energy_above_hull_meV_per_atom": 16, "magnetic_order": "none"}, "notes_on_the_results": {"notes": ["The remaining notes are on the crystal's structure and ground state.", "The crystal lies 16 meV per atom above another structure of this formula, one built by analogy with a form of KAgPSe₃, in space group P2_1/c."]}, "run_times": {"this_property": ["r²SCAN+rVV10 single point with band energies, 6 runs (12 atoms, 36 k-points): from 4 s (bands at 55 k-points) to 13 s (bands at 320 k-points) on 16 vCPUs, summing to 54 s.", "r²SCAN+rVV10 single point with band energies (12 atoms, 36 k-points, bands at 1 k-point): 6 s on 4 vCPUs (AMD EPYC).", "BoltzTraP2, band interpolation and Boltzmann transport (12 atoms, 4 bands, 712 irreducible k-points): 20 s on 4 vCPUs (Intel Xeon).", "Together these used 16 vCPU-minutes."]}}